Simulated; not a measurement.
{"formula": "Er3CuSnS7", "space_group": "P6_3", "property": "dielectric response", "method": {"name": "r²SCAN perturbation theory, at 0 K", "program": "our DFT code", "known_error": "In our tests against measurements, in r²SCAN, electronic permittivities over 5, in transition metals' compounds, were typically 16% too high (12 crystals), and static ones under 20 in those compounds were 13% off (10, mostly measured at room temperature), but no tested crystal had 4f in the core without being an oxide."}, "notes": ["Our six compounds of Cu had electronic permittivities 15 to 38% too high.", "The indices and the reflectance, at normal incidence, hold well below the gap and above the vibrations, and the polarisability is by Clausius and Mossotti's relation. A single permittivity is a mean over directions, and the single index and the reflectance follow from the mean electronic permittivity. The principal indices are listed lowest first, and the birefringence is their spread.", "Tensors have x along a and y in the plane of a and b, and a Born tensor is that of the atom at its site's listed position, with a row for each direction of the field. An element's sites are numbered in the structure's order.", "The listed frequencies are harmonic, at Γ and transverse, with each degenerate set given once. Stability away from Γ wasn't calculated.", "The static permittivity is for a cell that keeps its shape, so it leaves out any part from a piezoelectric strain.", "The values leave out spin–orbit coupling.", "The remaining notes are on the crystal's structure and ground state.", "Er is calculated as trivalent, with its 4f electrons held in the core, so their moment and levels are left out. Its PAW file is pslibrary's, regenerated with an added f projector that was set by agreement with VASP.", "r²SCAN puts Cu's and Ag's filled d levels too high, so such a compound's gap is typically 0.6 to 1.1 eV too narrow, and can close.", "The ground state's values with spin–orbit coupling are our DFT code's without it, plus the changes that VASP finds in r²SCAN, since our DFT code can't add it with our PAW files that hold 4f electrons in the core."], "caution": "Some of these results are doubtful; see the notes after them.", "structure": {"cell": {"a": 9.634, "c": 6.234}, "sites": [["Er", "6c", 0.1553, 0.3604, 0], ["Cu", "2a", 0, 0, 0.1217], ["Sn", "2b", "1/3", "2/3", 0.4358], ["S", "2b", "1/3", "2/3", 0.8182], ["S", "6c", 0.0817, 0.5592, 0.2521], ["S", "6c", 0.1191, 0.2628, 0.5859]], "relaxed_in": "r²SCAN", "starting_structure": "a calculated one from the Materials Project"}, "values": {"static_permittivity": 15.6, "electronic_permittivity": 7.15, "ionic_permittivity": 8.48, "refractive_index": 2.67, "principal_refractive_indices": [2.67, 2.676, 2.676], "birefringence": 0.006, "reflectance_below_the_gap": 0.208, "electronic_polarisability_Å3_per_formula_unit": 40.2, "static_permittivity_tensor": [[16.1, 0, 0], [0, 16.1, 0], [0, 0, 14.8]], "electronic_permittivity_tensor": [[7.16, 0, 0], [0, 7.16, 0], [0, 0, 7.13]], "born_charges_e": [{"site": "Er", "mean": 4.0, "tensor": [[3.46, -0.07, 0.18], [0.04, 4.79, 0.37], [0.07, -0.25, 3.76]]}, {"site": "Cu", "mean": 0.26, "tensor": [[0.28, -0.03, 0], [0.03, 0.28, 0], [0, 0, 0.2]]}, {"site": "Sn", "mean": 3.44, "tensor": [[3.35, 0.1, 0], [-0.1, 3.35, 0], [0, 0, 3.62]]}, {"site": "S1", "mean": -2.23, "tensor": [[-2.13, -0.05, 0], [0.05, -2.13, 0], [0, 0, -2.43]]}, {"site": "S2", "mean": -2.22, "tensor": [[-2.37, 0.15, 0.11], [0.16, -2.29, -0.07], [0.44, 0.01, -2.0]]}, {"site": "S3", "mean": -2.27, "tensor": [[-2.85, -0.02, 0.11], [-0.13, -1.74, -0.36], [0.1, -0.21, -2.22]]}], "infrared_active_frequencies_cm-1": [32, 70, 72, 86, 98, 116, 118, 139, 179, 195, 198, 204, 210, 212, 232, 242, 281, 330, 337, 350, 366, 393], "permittivity_that_each_adds": [0.09, 0.16, 0.23, 0.32, 0.26, 1.21, 0.2, 0.2, 0.02, 1.02, 1.63, 1.82, 0.0, 0.33, 0.55, 0.06, 0.11, 0.04, 0.02, 0.01, 0.12, 0.07], "other_optical_frequencies_cm-1": [56, 59, 70, 78, 83, 90, 96, 110, 118, 148, 169, 186, 211, 217, 229, 238, 246, 268, 269, 322, 335, 358, 372, 389], "highest_polar_longitudinal_frequency_cm-1": 401}, "ground_state": {"method": "r²SCAN", "program": "our DFT code", "energy_above_hull_meV_per_atom": 31, "magnetic_order_without_4f_moments": "none"}, "notes_on_the_results": {"notes": ["The k-mesh may be coarse for the vibrations. It wasn't refined further, since a small error in their forces would change the static permittivity by under 4%.", "Of the 8.48 that the ions add to the mean permittivity, 1.82 comes from the vibration at 204 cm⁻¹ (kinetic energy 90% S), 1.63 from that at 198 cm⁻¹ (76% S and 12% Er) and 1.21 from that at 116 cm⁻¹ (39% Cu, 37% Er and 24% S). The lowest vibration that adds 0.1 or more is at 70 cm⁻¹ (81% Er), and adds 0.16. The polar vibrations' mean frequency, weighted by what each adds and taken over inverse squares, is 145 cm⁻¹. That leaves out those under 70 cm⁻¹, which together add only 0.09.", "The lowest optical vibration's kinetic energy is 88% Er and 12% S, and the highest one's 82% S and 18% Sn."]}, "run_times": {"this_property": ["Our DFT code, r²SCAN DFPT Γ-point phonons, permittivity and Born charges with their ground state (24 atoms, 45 k-points, 288-point k-mesh for the field's response in a reduced basis): 19 min on 16 vCPUs (AMD EPYC)."]}}